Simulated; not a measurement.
{"material": "amorphous Sn₇₃Ga₂₇ oxide", "family": "amorphous oxide semiconductors", "design": {"base": "Sn", "second": "Ga", "second_percent": 27, "third": null, "third_percent": 0, "fourth": null, "fourth_percent": 0}, "nominal_atomic_percent": {"Ga": 9.42, "O": 65.1, "Sn": 25.48}, "method": "One cell of this glass, which learned potentials quenched from the melt and DFT then relaxed. One cell's values scatter about the glass's. Springs kept the hot anions from pairing. So fast a quench leaves more disorder than a real glass has, and the composition may really crystallise or unmix. VASP then calculated the cells in r²SCAN+rVV10 at one k-point, without spin. A cell counts as relaxed if no force is over 0.15 eV/Å. A learned potential proposes how the ions follow a strain or a field, and directions in which it slides are pinned. That can leave one cell's modulus a fifth too high. The moduli are Voigt's averages, an upper bound. Neighbours are counted within 1.32 times the cation's usual distance to its three nearest anions, and their means are over the cations. The mean bond length averages each kind of bond's median. The formation energy is from the elements' crystals and molecules, whose runs had their own cutoff and k-meshes, with no correction. The electrons' responses are plain r²SCAN's. ε∞ is from our DFT code, by perturbation theory on a 3×3×3 mesh, with the cells as VASP had relaxed them. The ions' part of κ is VASP's, with Born charges from a finite field at one k-point. The spectrum is VASP's, of independent electrons on a 3×3×3 mesh, with the empty bands raised by HSE06's shift. Tauc's line is fitted where α is 30,000 to 200,000 per cm, and no gap is given where it ends well below the cells' lowest transitions. The index is at 633 nm, from our DFT code's ε∞, with that spectrum's dispersion.", "check_against_measurements": {"summary": "Against measurements on dense films and bulk glasses of oxides and oxynitrides, this method's mean error, and its root-mean-square error in a change, were: density 1% low and 5% (45 cases); Young's modulus 18% low and 21% (29 cases); index 1% high and 3% (34 cases); dielectric constant κ 3% low and 37% (76 cases); Tauc gap 13% low and 23% (31 cases, and 1 with no value). Over amorphous materials of all sorts, they were 1% high and 2% for 50 bond lengths, and 1% high and 13% for 53 coordination numbers. No formation energy or thermal conductivity was compared. Those cases had ε∞ from VASP's finite field at one k-point, so the index and κ with our DFT code's ε∞ haven't been compared with measurements.", "properties": {"density": {"bar": "met", "least_change_taken_as_resolved": "12%"}, "Young's modulus": {"bar": "missed, with an error in a change of 21% (23% among films), against a bar of 11% and 64% for predicting no change", "least_change_taken_as_resolved": "26%"}, "refractive index": {"bar": "missed, with an error in a change of 4.1% among films, against a bar of 3.5% and 19% for predicting no change", "least_change_taken_as_resolved": "7%"}, "dielectric constant κ": {"bar": "missed, with an error in a change of 37% (45% among films), against a bar of 15% and 90% for predicting no change", "least_change_taken_as_resolved": "57%"}, "mean bond length": {"bar": "missed, with an error in a change of 2.7% among films, against a bar of 2% and 22% for predicting no change", "least_change_taken_as_resolved": "4%"}, "mean coordination number": {"bar": "missed, with an error in a change of 13% (15% among films), against a bar of 10% and 69% for predicting no change", "least_change_taken_as_resolved": "17%"}}}, "atoms_in_the_cell": {"Ga": 8, "O": 64, "Sn": 26}, "density_g_per_cm3": 6.296, "youngs_modulus_gpa": 137.138, "mean_coordination": 5.5, "mean_bond_length_angstrom": 2.03, "formation_energy_ev_per_atom": -1.804, "static_dielectric_constant": 13.764, "refractive_index": 2.082, "bulk_modulus_gpa": 121.516, "shear_modulus_gpa": 52.267, "electronic_dielectric_constant": 4.132, "hse06_gap_between_levels_at_gamma_ev": 2.254, "failures": [], "structure_from_the_learned_potential": {"cubic_cell_side_angstrom": 10.732, "positions_angstrom": {"Ga": [[5.966, 2.823, 6.294], [9.842, 4.795, 8.164], [1.743, 6.377, 8.799], [5.097, 7.201, 2.334], [3.002, 1.222, 5.301], [3.695, 8.25, 10.61], [9.306, 6.103, 5.723], [2.557, 5.793, 2.076]], "O": [[6.457, 0.592, 8.941], [3.494, 8.116, 6.546], [9.379, 4.155, 0.719], [9.215, 6.253, 2.443], [8.373, 3.874, 8.856], [3.961, 10.554, 4.49], [6.871, 4.061, 1.978], [9.714, 4.367, 6.257], [6.355, 9.575, 6.01], [3.028, 0.674, 1.676], [1.825, 0.333, 6.517], [10.064, 8.308, 1.189], [8.694, 1.369, 2.325], [3.907, 4.454, 6.176], [6.952, 0.975, 4.629], [2.756, 5.902, 4.002], [0.928, 8.644, 6.527], [8.174, 6.353, 10.294], [4.589, 1.544, 6.423], [1.505, 10.678, 9.283], [0.899, 6.314, 1.676], [7.838, 6.527, 4.836], [9.777, 1.092, 5.322], [3.489, 2.483, 4.002], [7.394, 2.185, 0.004], [1.301, 2.64, 0.502], [10.401, 8.478, 9.367], [9.219, 9.25, 5.981], [4.253, 10.013, 8.21], [5.936, 0.933, 2.289], [10.128, 9.438, 3.551], [8.94, 0.043, 7.97], [5.713, 4.999, 10.296], [1.439, 2.956, 5.554], [7.706, 9.864, 0.365], [0.212, 5.713, 9.574], [2.314, 8.068, 9.265], [6.729, 7.056, 1.595], [7.454, 9.289, 3.238], [9.348, 6.62, 7.485], [3.316, 4.148, 2.156], [1.557, 0.446, 3.957], [0.421, 2.842, 2.908], [3.071, 5.068, 8.814], [4.412, 1.51, 10.387], [5.567, 3.38, 8.035], [7.251, 8.505, 8.564], [0.116, 6.585, 4.772], [5.011, 7.429, 9.369], [5.425, 5.868, 3.551], [8.621, 3.642, 3.882], [5.794, 6.432, 7.046], [6.014, 3.506, 4.58], [5.209, 9.282, 0.324], [2.259, 8.978, 1.023], [2.788, 2.307, 8.257], [0.543, 3.502, 8.212], [10.549, 0.169, 1.177], [3.761, 6.797, 1.126], [1.476, 5.909, 6.99], [7.585, 2.041, 6.883], [9.948, 1.743, 9.888], [1.757, 8.379, 3.818], [4.571, 8.778, 3.008]], "Sn": [[5.832, 10.122, 3.961], [8.161, 1.755, 8.855], [1.166, 1.953, 9.351], [8.02, 0.188, 6.136], [5.454, 8.376, 7.421], [10.089, 2.291, 1.175], [4.176, 4.393, 4.189], [0.631, 9.515, 10.726], [5.052, 5.319, 8.486], [7.444, 4.253, 10.69], [4.634, 1.415, 8.446], [9.154, 8.616, 7.905], [6.0, 0.502, 0.298], [2.226, 3.954, 7.119], [2.384, 9.519, 7.698], [2.028, 7.141, 5.471], [9.929, 6.179, 0.514], [2.811, 9.88, 2.891], [10.295, 3.005, 4.835], [6.81, 7.978, 10.514], [7.132, 2.384, 3.166], [10.671, 7.57, 3.06], [7.473, 5.576, 3.198], [8.836, 10.043, 2.057], [2.354, 2.368, 2.315], [0.311, 10.213, 5.236]]}}, "structure_relaxed_by_dft": {"cubic_cell_side_angstrom": 10.718, "positions_angstrom": {"Ga": [[5.959, 2.83, 6.284], [9.823, 4.787, 8.15], [1.733, 6.367, 8.792], [5.099, 7.203, 2.334], [2.969, 1.247, 5.301], [3.686, 8.25, 10.599], [9.296, 6.097, 5.71], [2.567, 5.782, 2.062]], "O": [[6.451, 0.584, 8.924], [3.487, 8.1, 6.537], [9.364, 4.141, 0.729], [9.202, 6.24, 2.449], [8.356, 3.861, 8.847], [3.937, 10.541, 4.511], [6.856, 4.053, 1.971], [9.719, 4.356, 6.234], [6.338, 9.573, 6.009], [3.047, 0.667, 1.671], [1.793, 0.333, 6.518], [10.044, 8.29, 1.177], [8.685, 1.367, 2.33], [3.912, 4.447, 6.164], [6.941, 0.987, 4.63], [2.746, 5.876, 3.995], [0.917, 8.625, 6.517], [8.158, 6.337, 10.279], [4.576, 1.551, 6.411], [1.496, 10.662, 9.27], [0.901, 6.291, 1.662], [7.804, 6.512, 4.845], [9.762, 1.094, 5.313], [3.493, 2.483, 3.978], [7.384, 2.173, 0.014], [1.307, 2.632, 0.487], [10.385, 8.464, 9.352], [9.196, 9.237, 5.964], [4.242, 10.004, 8.201], [5.923, 0.935, 2.296], [10.11, 9.407, 3.55], [8.943, 0.043, 7.965], [5.696, 4.995, 10.296], [1.46, 2.929, 5.552], [7.707, 9.853, 0.371], [0.202, 5.699, 9.565], [2.303, 8.063, 9.25], [6.738, 7.06, 1.597], [7.432, 9.293, 3.248], [9.33, 6.608, 7.477], [3.338, 4.139, 2.121], [1.535, 0.438, 3.943], [0.439, 2.843, 2.902], [3.07, 5.062, 8.807], [4.409, 1.525, 10.377], [5.564, 3.377, 8.038], [7.243, 8.497, 8.552], [0.121, 6.571, 4.757], [5.001, 7.424, 9.358], [5.418, 5.864, 3.55], [8.616, 3.638, 3.868], [5.793, 6.426, 7.035], [6.013, 3.507, 4.563], [5.203, 9.283, 0.321], [2.249, 8.967, 1.027], [2.786, 2.298, 8.249], [0.538, 3.492, 8.195], [10.544, 0.169, 1.187], [3.766, 6.793, 1.115], [1.474, 5.896, 6.976], [7.583, 2.047, 6.879], [9.932, 1.726, 9.877], [1.766, 8.349, 3.797], [4.568, 8.782, 3.003]], "Sn": [[5.809, 10.128, 3.969], [8.148, 1.749, 8.848], [1.156, 1.947, 9.327], [8.008, 0.196, 6.132], [5.442, 8.368, 7.412], [10.081, 2.283, 1.176], [4.176, 4.386, 4.177], [0.627, 9.501, 10.714], [5.05, 5.317, 8.481], [7.427, 4.242, 10.675], [4.631, 1.415, 8.433], [9.143, 8.604, 7.888], [5.986, 0.505, 0.306], [2.234, 3.947, 7.116], [2.373, 9.509, 7.687], [2.026, 7.127, 5.461], [9.907, 6.155, 0.517], [2.803, 9.868, 2.895], [10.296, 2.999, 4.819], [6.81, 7.974, 10.501], [7.126, 2.384, 3.158], [10.67, 7.55, 3.041], [7.464, 5.556, 3.204], [8.826, 10.028, 2.067], [2.371, 2.37, 2.281], [0.299, 10.197, 5.228]]}}, "run_times": ["r²SCAN response to a field in our DFT code, 4 runs (98 to 103 atoms): 28 to 30 s each on one H100."]}